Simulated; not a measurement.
{"formula": "Hf2NiAl3", "space_group": "R-3m", "property": "magnetic ground state among collinear orders", "method": {"name": "r²SCAN", "program": "dft", "known_error": "On metals of V to Ni other than oxides and halides in our tests, it told rightly whether a magnet has a net moment or is an antiferromagnet in 82 of 96, made strong magnets' net moments 14% too large on average, and gave moments to 13 of 22 that have no magnetic order. Its competing phases and elements may have used any of our builds. Put on one zero, their energies agreed within 0.13 meV per atom in nine of ten, but about one magnetic run in fifty ended in another state."}, "notes": ["The moments are spins alone, and a site's is that within a sphere whose radius is about 0.4 of its atom's shortest bond.", "The values with spin–orbit coupling rest on a further run, with no atom moved and the spins started along c. All the others leave it out.", "Plain r²SCAN's moments in the antiferromagnetic metals that we tested were about right where the measured ones are large, but 1 to 2 μB too high where those are about 2 μB or less. Plain r²SCAN also gives moments, small or large, to many metals that have no magnetic order."], "caution": "Some of these results are doubtful; see the notes after them.", "structure": {"cell": {"a": 5.21, "c": 12.341}, "sites": [["Hf", "6c", 0, 0, 0.3735], ["Ni", "3a", 0, 0, 0], ["Al", "9d", 0.5, 0, 0.5]], "relaxed_in": "r²SCAN", "starting_structure": "a calculated one from the Materials Project"}, "values": {"magnetic_order": "antiferromagnetic", "kind_of_order_is_decided_in_this_method": true, "net_moment_μB_per_formula_unit": 0.0, "site_moments_μB": {"Hf": [0.27, -0.27], "Ni": [0.39, -0.39]}, "with_spin_orbit": {"sizes_of_spin_moments_μB": {"Hf": 0.26, "Ni": 0.38}}, "without_it_on_the_same_k_points": {"sizes_of_spin_moments_μB": {"Hf": 0.27, "Ni": 0.38}}, "list_of_orders": [{"order": "the ground state's order (spins opposed in all of the Hf–Hf pairs at 3.11 Å)", "energy_meV_per_magnetic_atom": -11.5}, {"order": "no moments", "energy_meV_per_magnetic_atom": 0}]}, "ground_state": {"method": "r²SCAN", "program": "dft", "energy_above_hull_meV_per_atom": 11}, "notes_on_the_results": {"notes": ["By their coarse meshes of k-points, the list's energies can be several meV off.", "Spins are parallel out to 3.05 Å, and opposed in all of the Hf–Hf pairs at 3.12 Å and in none at 3.17 Å. The spins form alternating (001) layers, 4.1 Å apart. Only some starts reach its moments, and DFT often gives such a metal moments that the real one lacks, so this one's may not be real.", "This is the lowest state found from 11 collinear starts. The list's distances and energies, per Hf or Ni atom, are from rougher runs with fewer k-points, on the structure relaxed from parallel spins. With the two compared states relaxed and with the full k-points, this state lies 12.2 meV per Hf or Ni atom below the state without moments."]}}